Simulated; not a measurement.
{"formula": "Cu2HgIn2S5", "space_group": "Cm", "property": "point defect", "of": {"defect": "Sn on In's site", "site": ["In", "2a", 0.5949, 0, 0.6054]}, "method": {"name": "r²SCAN supercell at one k-point, searched from several starting structures in PBEsol, corrected for its size, and set against HSE06's band edges", "program": "VASP 6.6.1, with our DFT code for the band edges and the permittivity, and pydefect 0.10.1 for the correction", "known_error": "Twenty donors' levels were 0.15 eV from measured ones on average, but the seven deeper than 0.1 eV were 0.4 off and the worst 1.4; formation energies were 0.5 eV off for Schottky and Frenkel pairs, nearly all in halides, and a like calculation of neutral oxygen vacancies was 0.8 eV off; those tests had no host whose gap r²SCAN closes."}, "notes": ["The remaining notes are on the crystal's structure and ground state.", "r²SCAN puts Cu's and Ag's filled d levels too high, so such a compound's gap is typically 0.6 to 1.1 eV too narrow, and can close."], "caution": "Some of these results are doubtful; see the notes after them.", "values": {"host_band_gap_eV": 0.74, "stable_charges": [1, 0], "transition_levels": [{"charges": "+1/0", "above_valence_band_eV": 0.74, "below_conduction_band_eV": 0.01, "kind": "shallow donor"}], "formation_energy_with_fermi_level_at_valence_band_top_eV": {"+1": -0.17, "0": 0.57, "-1": 2.04}, "formation_energy_with_fermi_level_in_mid_gap_eV": 0.21, "growth_for_these_energies": {"favours_the_defect": "most", "chemical_potentials_from_elements_at_0_K_eV": {"Sn": -0.64, "In": -1.29}, "in_equilibrium_with": ["the phases into which the crystal would decompose, in its place", "elemental Hg", "solid HgS from the Materials Project", "solid CuInS₂ from the Materials Project", "solid Cu₃SnS₄ from Alexandria", "solid HgIn₂S₄ from the Materials Project"]}}, "structure": {"cell": {"a": 20.693, "b": 3.966, "c": 5.594, "beta": 105.4}, "sites": [["Cu", "2a", 0, 0, 0], ["Cu", "2a", 0.1904, 0, 0.1943], ["Hg", "2a", 0.4031, 0, 0.4162], ["In", "2a", 0.5949, 0, 0.6054], ["In", "2a", 0.7924, 0, 0.8068], ["S", "2a", 0.0946, 0, 0.3321], ["S", "2a", 0.2857, 0, 0.526], ["S", "2a", 0.4997, 0, 0.7936], ["S", "2a", 0.6939, 0, 0.9818], ["S", "2a", 0.9012, 0, 0.1216]], "relaxed_in": "r²SCAN", "starting_structure": "a calculated one, made by putting other elements into a structure from the Materials Project or the Crystallography Open Database and relaxing it with the learned potential PET-OMat"}, "ground_state": {"method": "r²SCAN", "program": "our DFT code", "energy_above_hull_meV_per_atom": 13, "magnetic_order": "none"}, "notes_on_the_results": {"notes": ["Charges from +1 to −1 were calculated, in a supercell of 50 atoms whose images lie 9.7 Å apart. There, at one mean-value k-point, away from Γ, VASP relaxed twelve defect structures with PBEsol, and then, with r²SCAN, the best at each charge that the defect held. A relaxation stops, often at its first step in the second functional, once it is predicted to gain under 4 meV more in the first or 8 meV in the second, and that gain is counted. One that runs out of steps may have up to 50 meV left. The size correction (after Kumagai and Oba) uses a static permittivity of 13.9 to 15.8 by axis, from our DFT code's perturbation theory with r²SCAN. That functional gives this crystal next to no gap, so the permittivity is a rough one, from a coarse k-mesh that avoids the points of high symmetry. Of two sites it is on the one that is lowest at a charge of +1, by 0.14 eV in PBEsol. Its other charges were started only there, and on another site its levels may differ.", "Aligned by the mean electrostatic potential, HSE06's valence-band top lies 0.61 eV below r²SCAN's, and its conduction-band bottom 0.13 eV above r²SCAN's, whose gap is 0.00 eV with the supercell's settings. Since its bands meet or nearly do, r²SCAN's edges needn't be the same states as HSE06's, so whatever rests on them is rough. Spin–orbit coupling is left out, and may narrow that gap by up to a few tenths of an eV. Unless it is said below, a deep level stays put while those edges move, so its depth changes by that edge's shift.", "The level (+1/0) is shallow: no deeper state of its electron was found by a search that began in PBEsol, and a hydrogen-like model with a calculated band mass of 0.094 free-electron masses binds it by under 0.01 eV. No negative state was found to be stable in the gap (though the crossing (+1/−1) lies only 0.36 eV inside the conduction band).", "At a charge of +1, it has 4 S at 2.43 to 2.49 Å, where In had 4 S at 2.47 to 2.52 Å.", "At a charge of −1 it or the atoms near it can rearrange, but the best such structure that was found misses being stable by 0.72 eV where it comes nearest: it has 4 S at 2.67 to 2.83 Å, where In had 4 S at 2.47 to 2.52 Å.", "These energies put the crystal 13 meV per atom above its competing phases of other formulas, which is within the functional's error, so it is taken as level with them, which narrows the chemical potentials' range or fixes them.", "With the Fermi level less than 0.17 eV above the valence-band top its energy is below zero, so it would form until it had pushed the Fermi level back.", "With so narrow a gap in r²SCAN the bands are far from parabolic, so the band mass is rough, and so is a shallow level's depth. Only the nearest neighbours are listed, so longer bonds may be left out."]}, "run_times": {"this_property": ["Our DFT code, r²SCAN single point (10 atoms, 40 k-points): 10 s on 4 vCPUs (AMD EPYC).", "Our DFT code, HSE06 single point with band energies, 2 runs (10 atoms, 100 k-points): 4.4 min (bands at 1 k-point) and 7.2 min (bands at 5 k-points) on 16 vCPUs (AMD EPYC).", "Our DFT code, HSE06 single point (10 atoms, 100 k-points): 3.1 min on 16 vCPUs (AMD EPYC).", "Our DFT code, r²SCAN single point with band energies (10 atoms, 100 k-points, bands at 4 k-points): 22 s on 4 vCPUs (AMD EPYC).", "Our DFT code, r²SCAN DFPT permittivity and Born charges with their ground state (10 atoms, 48 k-points): 2.5 min on 16 vCPUs (AMD EPYC).", "Our DFT code, r²SCAN DFPT Γ-point phonons with their ground state (10 atoms, 48 k-points): 17 min on 16 vCPUs (AMD EPYC).", "pydefect, finite-size charge corrections, 11 runs: 2 to 3 s each on 4 vCPUs (AMD EPYC), summing to 25 s.", "Its runs, timed or not, include those on the perfect crystal, and any on an element, but not those behind its hull of competing phases."]}}